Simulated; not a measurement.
{"formula": "SrAg2In4", "space_group": "Pnma", "property": "plasma frequency and Fermi velocity", "method": {"name": "r²SCAN", "program": "The DFT code and BoltzTraP2 26.3.1", "known_error": "In our tests on 28 metals, its plasma frequencies missed the measured ones by 13% in the median and were mostly too high, most of all in the magnets Fe and FeSn, at 1.7 and 2.6 times the measured."}, "notes": ["BoltzTraP2 interpolated the bands from 2717 irreducible k-points. The sums over the Fermi surface are at 300 K, without spin–orbit coupling. The plasma frequency is Drude's, unscreened. All electrons are taken to have one mean free path λ, which isn't calculated. Correlations that make electrons heavier are left out."], "values": {"plasma_frequency_eV": 4.19, "rms_fermi_velocity_1e5_m_per_s": 7.26, "resistivity_times_mean_free_path_1e-16_ohm_m2": 21.5, "lowest_plasma_frequency_eV": 3.41, "highest_plasma_frequency_eV": 4.97, "resistivity_times_mean_free_path_along_best_axis_1e-16_ohm_m2": 15.2, "resistivity_times_mean_free_path_along_worst_axis_1e-16_ohm_m2": 30.1}, "structure": {"cell": {"a": 18.857, "b": 4.828, "c": 7.501}, "sites": [["Sr", "4c", 0.1395, 0.25, 0.0225], ["Ag", "4c", 0.2192, 0.25, 0.5336], ["Ag", "4c", 0.4619, 0.25, 0.7384], ["In", "4c", 0.0695, 0.25, 0.4907], ["In", "4c", 0.3085, 0.25, 0.2284], ["In", "4c", 0.3148, 0.25, 0.8305], ["In", "4c", 0.4637, 0.25, 0.3327]], "relaxed_in": "r²SCAN", "starting_structure": "a calculated one from the Alexandria database"}, "ground_state": {"method": "r²SCAN", "program": "dft", "energy_above_hull_meV_per_atom": 15, "magnetic_order": "none"}, "notes_on_the_results": {"notes": ["The plasma frequency is 4.97 eV along b, 4.03 along c and 3.41 along a, with a root mean square of 4.19. On their own k-mesh, these sums have 0.31 states per eV and atom at the Fermi level.", "The resistivity times λ is 15.2 × 10⁻¹⁶ Ω m² along b, 24.4 along c and 30.1 along a, with a harmonic mean of 21.5."]}, "run_times": {"this_property": ["r²SCAN single point with band energies, 15 runs (28 atoms, 80 k-points): from 52 s (bands at 32 k-points) to 14 min (bands at 320 k-points) on 16 vCPUs, summing to 74 min.", "BoltzTraP2, band interpolation and Boltzmann transport, 6 runs (28 atoms, 12 bands): from 3 s (32 irreducible k-points) to 56 s (2,717 irreducible k-points) on 4 vCPUs (AMD EPYC), summing to 82 s.", "Together these used 20 vCPU-hours."]}}